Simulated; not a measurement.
{"formula": "Zr2WCo3", "space_group": "R-3m", "property": "relaxed structure and formation energy", "method": {"name": "r²SCAN", "program": "dft", "known_error": "On magnetic metals in our tests, it missed measured formation enthalpies by 0.08 eV per atom and volumes by 2% on average. Its competing phases and elements may have used any of our builds. Put on one zero, their energies agreed within 0.13 meV per atom in nine of ten, but about one magnetic run in fifty ended in another state."}, "notes": ["A learned potential took the relaxation's first steps, and DFT finished it. No distortion of lower symmetry was looked for, except any that an order of spins or orbitals brings, so the crystal may be unstable against one.", "The values with spin–orbit coupling rest on a further run, with no atom moved and the spins started along c. All the others leave it out.", "The hull is built from a list of measured and predicted phases of these elements, in the same method. Most of those were relaxed by a learned potential and then loosely by DFT, which in a few left the potential's cell as it was.", "In our tests the cohesive energies of 22 transition metals missed by 0.4 eV per atom on average, and a compound carries its elements' errors in proportion.", "The states at the Fermi level are averaged over about 0.1 eV.", "The formation energy is relative to ω-Zr (lower in r²SCAN than its usual form), bcc W and ferromagnetic fcc Co (lower in r²SCAN than its usual form).", "Our list of phases has no other structure of this formula, so none was compared.", "r²SCAN puts the magnetic metals Cr, Fe and Co too low in energy beside many of their compounds, so one that has been made can seem unstable, most of all where that element is among its competing phases. In our tests, the formation energies of CoSb, Co₂P, Zr₂Co, HfCo₂, FeGe, FeSi and Cr₃Si lay about 0.1 to 0.2 eV per atom above measured ones, but those of Pt's alloys with Cr or Fe (CrPt₃, FePt, FePt₃ and Fe₃Pt) lay about as far below.", "r²SCAN can give a metal moments that are too large, or that the real one lacks, and can choose the wrong order."], "structure": {"cell": {"a": 5.105, "c": 12.02}, "sites": [["Zr", "6c", 0, 0, 0.3714], ["W", "3a", 0, 0, 0], ["Co", "9d", 0.5, 0, 0.5]], "relaxed_in": "r²SCAN", "before_relaxation": {"source": "a calculated one, made by putting other elements into a structure from the Materials Project or the Crystallography Open Database and relaxing it with the learned potential PET-OMat", "space_group": "R-3m", "cell": {"a": 5.133, "c": 11.796}, "sites": [["Zr", "6c", 0, 0, 0.3722], ["W", "3a", 0, 0, 0], ["Co", "9d", 0.5, 0, 0.5]]}}, "values": {"formation_energy_eV_per_atom": -0.129, "energy_above_hull_meV_per_atom": 101, "cohesive_energy_eV_per_atom": 5.72, "band_gap_eV": 0.0, "states_at_fermi_level_per_eV_per_atom": 0.72, "unenhanced_sommerfeld_coefficient_mJ_per_K2_per_mol_of_atoms": 1.69, "density_g_per_cm3": 9.97, "volume_Å3_per_atom": 15.07, "magnetic_order": "antiferromagnetic", "kind_of_order_is_decided_in_this_method": true, "net_moment_μB_per_formula_unit": 0.0, "formation_energy_with_spin_orbit_eV_per_atom": -0.128, "band_gap_with_spin_orbit_eV": 0.0, "states_at_fermi_level_with_spin_orbit_per_eV_per_atom": 0.71, "dimensions_of_bonding": 3, "is_polar": false, "nearest_neighbours_Å": {"W–Co": 2.49, "Zr–Co": 2.87}, "neighbours": {"Zr": "9 Co (3 at 2.87 and 6 at 2.98 Å), 3 W at 2.98 Å and 4 Zr at 3.09 Å", "W": "6 Co at 2.49 Å and 6 Zr at 2.98 Å [icosahedron]", "Co": "2 W at 2.49 Å, 4 Co at 2.55 Å and 6 Zr (2 at 2.87 and 4 at 2.98 Å) [icosahedron]"}, "lowest_mixture_of_other_formulas": [{"formula": "ZrCo", "space_group": "Pm-3m", "share_of_atoms": 0.549, "formation_energy_eV_per_atom": -0.318, "structure_is_from": "the Materials Project"}, {"formula": "Zr6Co23", "space_group": "Fm-3m", "share_of_atoms": 0.284, "formation_energy_eV_per_atom": -0.195, "structure_is_from": "the Materials Project"}, {"formula": "W", "share_of_atoms": 0.167}], "energy_above_that_mixture_meV_per_atom": 101}, "run_times": {"relaxation_and_ground_state": ["r²SCAN single point, 11 runs: from 8 s (6 atoms, 98 k-points, spin-polarised) to 59 s (6 atoms, 10×10×10 k-mesh, spin-polarised) on 4 vCPUs (AMD EPYC), summing to 4.4 min.", "r²SCAN single point, 8 runs (12 atoms, spin-polarised): from 12 s (256 k-points, light settings) to 40 s (500 k-points) on 16 vCPUs (AMD EPYC), summing to 3.1 min.", "r²SCAN relaxation, 5 runs (spin-polarised): from 13 s (6 atoms, 484 k-points, 5 steps) to 45 s (12 atoms, 256 k-points, 6 steps) on 16 vCPUs (AMD EPYC), summing to 2.0 min.", "r²SCAN single point with band energies (12 atoms, 500 k-points, bands at 150 k-points, spin-polarised): 21 s on 16 vCPUs (AMD EPYC).", "r²SCAN single point with density of states (12 atoms, 108 k-points, 864-point k-mesh for the density of states, spin-polarised): 17 s on 16 vCPUs (AMD EPYC).", "r²SCAN+SOC single point with density of states (12 atoms, 108 k-points, 864-point k-mesh for the density of states): 44 s on 16 vCPUs (AMD EPYC).", "Together these used 2.0 vCPU-hours."]}}